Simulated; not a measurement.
{"formula": "ScPSe3S", "space_group": "P-1", "property": "band gap under pressure", "method": {"name": "r²SCAN+rVV10, from cells of slightly less and more volume with the shape and atoms relaxed, at 0 K", "program": "dft", "known_error": "In our tests of r²SCAN on nine mostly stiff crystals without moments, the gap's dE/d ln V was on average 1.0 eV from the measured one and its dE/dP 7 meV per GPa, though a soft crystal's error per GPa can be many times that."}, "notes": ["Its molecules, chains or layers are only weakly bound to one another, so the modulus, and any slope per GPa, is rough.", "The remaining notes are on the crystal's structure and ground state.", "The gap in r²SCAN+rVV10 is typically 20 to 30% too narrow, by our tests."], "caution": "The crystal's structure or ground state is in some doubt; see the notes after the results.", "structure": {"cell": {"a": 6.424, "b": 6.786, "c": 6.842, "alpha": 82.55, "beta": 88.5, "gamma": 81.86}, "sites": [["Sc", "2i", 0.2057, 0.193, 0.0664], ["P", "2i", 0.3141, 0.7735, 0.8087], ["Se", "2i", 0.0792, 0.0462, 0.7369], ["Se", "2i", 0.1104, 0.5446, 0.7695], ["Se", "2i", 0.4046, 0.7761, 0.1189], ["S", "2i", 0.4224, 0.2469, 0.3578]], "relaxed_in": "r²SCAN+rVV10", "starting_structure": "a calculated one from the Open Quantum Materials Database"}, "values": {"gap_slope_with_pressure_meV_per_GPa": -83.9, "gap_slope_with_log_volume_eV": 1.66, "least_direct_gap_slope_with_log_volume_eV": 1.51, "hydrostatic_bulk_modulus_GPa": 19.8}, "ground_state": {"method": "r²SCAN+rVV10", "program": "dft", "energy_above_hull_meV_per_atom": 8, "band_gap_eV": 1.46, "magnetic_order": "none"}, "notes_on_the_results": {"notes": ["With 2% less and more volume (steps of 0.02 in ln V), and the shape and atoms relaxed, the pressure changes by +0.43 and −0.36 GPa, which is a bulk modulus of 19.8 GPa. Each 1% of volume changes a by 0.12%, b by 0.20% and c by 0.65%, and the angles too.", "The r²SCAN+rVV10 gap changes by −35 meV when squeezed and by +31 meV when stretched, so dE/d ln V is 1.66 eV and dE/dP is −83.9 meV per GPa.", "The least direct gap changes by −31 meV when squeezed and by +29 meV when stretched, so its dE/d ln V is 1.51 eV and its dE/dP is −76.3 meV per GPa.", "The remaining notes are on the crystal's structure and ground state.", "Another structure of this formula, one from OQMD in space group P-1 too but with its atoms arranged differently, lies 6 meV per atom below the crystal."]}, "run_times": {"this_property": ["r²SCAN+rVV10 relaxation in a fixed cell, 11 runs (12 atoms, 144 k-points): from 15 s (1 step) to 41 s (6 steps) on 16 vCPUs (AMD EPYC), summing to 5.4 min.", "r²SCAN+rVV10 single point with band energies, 3 runs (12 atoms, 36 k-points): from 8 s (bands at 89 k-points) to 11 s (bands at 71 k-points) on 16 vCPUs (AMD EPYC), summing to 29 s.", "Together these used 94 vCPU-minutes."]}}